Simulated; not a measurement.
{"film": "amorphous In–Sn oxide (In:Sn = 9:1)", "defect": "an oxygen vacancy", "series": "Oxygen vacancies in amorphous In–Sn oxide (In:Sn = 9:1), from site to site", "method": "Plane-wave PAW DFT in our DFT code, at the one k-point (¼, ¼, ¼) and at the film's own fixed lattice. r²SCAN found the structures, with the middle of a smooth cutoff at 330 eV in the searches and then at 540 eV. HSE06, DD-PBE0 and HISS are single points at those structures, at 510 eV. DD-PBE0 has 1/ε∞ = 0.242 of exact exchange, by the film's calculated ε∞, and HISS is a double range-separated hybrid. An even number of electrons was relaxed without spin, and then tested for a lower magnetic state in r²SCAN, but in the hybrids only at saddles with a narrow gap. \"HSE06, relaxed\" is no single point, but has each structure converged again in HSE06. At each charge DFT relaxed starting structures about the site, and for a full shell that stayed there a learned potential proposed more. The lowest form at the site was taken, which needn't be the lowest in the cell. Where hops were searched, it then settled, step by step, into any lower minimum that it reaches with its electrons kept, either over less than 0.2 eV or, if that minimum is no hop away, by a way no higher than its lowest hop. Values are for the settled form unless they say otherwise. A vacancy lies at that O site of the perfect film which is left over when all O are matched to those by the least movement, so it can move while trapped electrons stay on some of the same metals. An ionised one often settles at another site, and its main level then includes that move. Annealing, which wasn't done, would let an ionised one find lower sites and the glass close up further about it, and so raise its levels. Where no other start held two electrons, some moved metals or an O by 1 to 3 Å to make room for them, and how fast such a form arises is unknown. A formation energy has the Fermi level at the conduction edge, counts O from ½O₂ and H from ½H₂ at rest, and has Kumagai and Oba's correction for a charge's images. A level (q/q′) is the Fermi level at which those charges tie. Levels are counted from the same method's conduction edge in the perfect cell, with its atoms at rest, so a negative one is in the gap and a positive one in the band. That edge is at Γ, from a 2×2×2 mesh. Electrons that spread over more than a quarter of the atoms are the band's, and give no value. Atoms' shares and charges, lengths and harmonic wavenumbers are r²SCAN's. A free energy adds the ideal gas and three modes for each atom that comes or goes, and no other change in the film's vibrations or edges. To see whether the glass itself had relaxed, each full shell's form was undone, with any missing O put back in the best of up to 25 holes. A form one hop away wasn't, and may include such a gain. It's the end of one of the lowest few hops, and others may end lower. A metal counts as bonded to O and to H within 2.65 and 2.45 Å for In and 2.6 and 2.35 Å for Sn. A bond to O is broken or made if it passes that by 0.15 Å on both sides. Coordinates are in Å from the O, the vacant site, the H or the middle of two H.", "film's_making": "The film is modelled by 6 cubic and periodic cells of 153 atoms, with no surface and no hydrogen of their own. They're fully oxidised (In at +3, Sn at +4), so no cation dopes them, and they have no carriers. A learned potential cooled each from a melt, at 30 K/ps from 1,900 to 700 K, at no pressure. Its cations began mixed at random, and cells so small can't show whether they would separate. 6 more of this film's cells were dropped for beginning to crystallise. r²SCAN relaxed the cells to zero pressure, though a cube keeps a shear stress, mostly of 1 to 2 GPa, and aged them: it put a vacancy (neutral, and +2) or a proton at each O, or a hydride beside each metal atom, relaxed, undid that and relaxed again, and kept forms that were over 0.04 eV lower with no O–O or metal–metal bond. A wider search can still find lower ones. A sputtered or ALD film isn't made so, and its structure may differ.", "known_errors": "A random sample of defects was repeated, across some tens of amorphous oxides of In or Sn with various other cations. At the same structures, 34 r²SCAN levels differed in VASP by 0.03 eV, and 70 formation energies by 0.05 (root mean squares; 2 and 4% of the gap). From each method's conduction edge, 136 levels lay on average 0.53 eV higher in r²SCAN than in the RPA with G₀W₀'s edge, and 0.38 higher in HSE06 (20 and 14% of G₀W₀'s gap). DD-PBE0's and HISS's differed from the RPA's by 2 and 4% of it (root mean squares), though their gaps are 19 and 23% wider. None of those was a one-electron level, or that of a hydroxyl's own search. The following tests are of the same methods in amorphous In–Ga–Zn oxides, and not in this film. At 34 sites r²SCAN's search was repeated with twice the effort and another seed. Of their 60 forms, 49 kept their energy within 0.05 eV. Seven came out lower, by up to 0.4 eV (about 30% of r²SCAN's gap), and four higher, by up to 0.75. Forms in five compositions were relaxed again in cells eight times as large, in r²SCAN at the lower cutoff and with no new search. Some bare vacancies then gave their electrons to the band, and fell by 0.4 to 1.5 eV (30% of r²SCAN's gap or more), so the small cell can hold forms that a film wouldn't. They were all three neutral ones whose filled level lay within 0.3 eV of the conduction edge, three of 13 from there to 0.7, and seven of nine at +1 within 0.6, but none of 13 deeper forms. With electrons kept at the defect, 39 levels moved by 0.05 eV (root mean square; 4% of that gap), and 81 formation energies by 0.06, but 20 others, in which more than five atoms move over 0.5 Å, by 0.18 (15%). Where the ionised vacancy barely stays at its site, how far it settles depends on the search. ", "lab_check": "Nothing that this method gives for defects in this film has been checked against measurements. Against six measured amorphous oxides with Sn or Mg, HSE06's gaps were on average 31% too narrow, and HISS's and DD-PBE0's 12 and 15% off (root mean squares). What follows is of the same method in oxides of In, Ga and Zn alone. We found no measured thermodynamic level or formation energy of this defect in an amorphous film, so those and their trends with composition are unchecked. In crystalline ZnO, each method makes the vacancy deep, with no stable +1 charge, as is observed. Its filled level's depth there was 32% (1.0 eV) less than its absorption peak's energy in HSE06, which misses our bar of 0.8 eV, and 9 to 11% less in DD-PBE0 and HISS. With no bar set, 53 neutral vacancies' filled levels in amorphous InGaZnO₄ were compared with the mean optical depths of states in two sorts of transistor, which were put down to vacancies only by comparison with DFT. On average HSE06's were 17 and 31% too shallow, DD-PBE0's 36 and 13% too deep, and HISS's within 15%. HSE06's gap of amorphous InGaZnO₄ is 21% under measured ones, and DD-PBE0's and HISS's are 8 to 9% over.", "cell": {"atoms": "In54 Sn6 O93", "side_Å": 12.66, "film's_density_g/cm³": 6.94}, "site": "cell 1, site 131 (In4), an O that was chosen at random, apart from its cell's others", "that_O_in_the_perfect_film": {"its_metals_(and_how_many_O_each_has)": "In at 2.12 Å (5 O), In at 2.24 Å (6 O), In at 2.25 Å (5 O), In at 2.29 Å (6 O)", "Bader_charge_e": -1.29, "electron's_potential_energy_over_the_mean_at_O_eV": 0.11, "atoms_within_3.5_Å_xyz": "O 0.00 0.00 0.00; In 0.31 0.22 2.09; In 1.44 -0.78 -1.53; In -1.98 -1.05 0.22; In -1.04 1.58 -1.29; O -0.30 -0.02 -2.56; O -1.39 -0.93 2.16; O -2.71 0.93 -0.13; O 2.46 1.05 -1.46; O 1.36 2.08 2.08; O -1.63 -2.82 -0.99; O 1.73 -1.24 2.68; O 3.02 -1.64 -0.43; O -1.26 3.24 0.17"}, "cell's_gap_eV": {"r²SCAN": 0.95, "HSE06": 1.93, "DD-PBE0": 2.54, "HISS": 2.89, "HSE06, relaxed": 1.98}, "calculated_static_permittivity_in_the_correction": 17.5, "charges": [{"charge": "+2", "starting_structures": "27, of which 8 went to another place or bonding", "film's_change": {"furthest_move": "In by 1.73 Å", "move_over_0.5_Å": "1 In and 6 O", "bonds_broken": "6 In–O", "bonds_made": "5 In–O"}, "atoms_within_3.5_Å_xyz": "In 0.05 0.42 2.05; O -0.77 1.85 0.75; O -0.31 -0.06 -2.27; In -1.34 1.46 -1.27; In 1.57 -0.86 -1.71; O -1.41 -1.08 1.79; O 2.36 1.04 -1.29; O 1.48 -1.08 2.46; O -3.05 0.77 -0.09; O 1.51 2.08 2.29; O -1.64 -2.84 -1.15; O 3.06 -1.60 -0.46", "formation_energy_eV": {"r²SCAN": 1.0, "HSE06": 1.25, "DD-PBE0": 1.78, "HISS": 2.43, "HSE06, relaxed": 1.34}, "of_which_the_images'_correction_in_r²SCAN_eV": 0.16}, {"charge": "+1", "starting_structures": "5, of which 5 gave electrons to the conduction band", "no_form": "r²SCAN found none here, and the hybrids weren't tried."}, {"charge": "0", "starting_structures": "32, of which 18 gave electrons to the conduction band", "trapped_electrons": {"of_the_highest_filled_level": "In with 4 O has 18% (and gains 0.51 e), In with 4 O has 16% (and gains 0.47 e)", "closest_of_those_metals": "In–In at 3.04 Å, against 3.92 in the perfect film"}, "film's_change": {"furthest_move": "In by 1.48 Å", "move_over_0.5_Å": "3 In and 2 O", "bonds_broken": "3 In–O", "bonds_made": "1 In–O"}, "atoms_within_3.5_Å_xyz": "In 1.00 -0.81 -0.92; In 0.35 0.10 1.90; O -0.46 0.07 -2.26; In -1.32 1.74 -1.35; O -2.40 0.99 0.28; O -1.28 -1.16 2.01; O 2.12 1.01 -1.28; O 1.32 2.08 1.96; In -3.08 -0.75 1.22; O 3.01 -1.55 -0.45; O -1.61 -2.87 -1.09; O 0.81 -2.48 -2.30", "trapped_electrons'_Kohn–Sham_level_eV": {"r²SCAN": 0.03, "HSE06": -0.33, "DD-PBE0": -0.9, "HISS": -0.68, "HSE06, relaxed": -0.64}, "formation_energy_eV": {"r²SCAN": 3.06, "HSE06": 2.85, "DD-PBE0": 2.87, "HISS": 3.31, "HSE06, relaxed": 2.81}}], "level_(+2/0)_from_the_conduction_edge_eV": {"r²SCAN": 1.03, "HSE06": 0.8, "DD-PBE0": 0.54, "HISS": 0.44, "HSE06, relaxed": 0.74}, "stable_charge_at_the_conduction_edge,_before_any_hop": {"r²SCAN": "+2", "HSE06": "+2", "DD-PBE0": "+2", "HISS": "+2", "HSE06, relaxed": "+2"}, "those_methods_agree_on_it": true, "notes": ["At charge 0, in r²SCAN, the highest filled level lies over the conduction edge or within 0.3 eV of it, so in a larger cell the band may take its electrons.", "At charge 0, r²SCAN's search found a way under 0.2 eV high on which it gives electrons to the conduction band.", "At charge 0, the film doesn't go back once the defect is undone, but in r²SCAN stays 0.12 eV over where it began."], "note_on_the_runs": "A run of rough relaxations has up to four, with the time of all and the steps of the longest.", "run_times": ["rough r²SCAN relaxations of a search, in our DFT code, 36 runs (152 to 153 atoms): 58 to 1,157 s each on 4 vCPUs (AMD EPYC, Intel Xeon).", "relaxations with a learned potential, and not DFT, 2 runs (152 atoms): 6 s each on one shared H100.", "r²SCAN relaxation and single point, in our DFT code, 5 runs (152 to 153 atoms): 137 to 1,309 s each on 8 vCPUs (AMD EPYC, Intel Xeon).", "single points in HSE06, DD-PBE0, HISS, with the search for lower states, in our DFT code, 3 runs (152 to 153 atoms): 36 to 49 s each on one H100.", "HSE06 relaxation and single point, in our DFT code, 3 runs (152 to 153 atoms): 20 s each on one H100.", "the molecule O₂ in each method, in our DFT code (2 atoms): 290 s on 8 vCPUs (AMD EPYC).", "r²SCAN force constants by finite differences, in our DFT code (153 atoms): 207 s on 8 vCPUs (AMD EPYC).", "single points in r²SCAN, HSE06, DD-PBE0, HISS, with the search for lower states, in our DFT code (153 atoms): 130 s on one H100.", "single points in HSE06, with the search for lower states, in our DFT code (153 atoms): 33 s on one H100."]}